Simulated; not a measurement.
{"film": "amorphous In–Ga oxide (In:Ga = 1:2)", "defect": "one added F", "series": "Added F atoms in amorphous In–Ga oxide (In:Ga = 1:2), from site to site", "method": "Plane-wave PAW DFT in our DFT code, at the one k-point (¼, ¼, ¼) and at the film's own fixed lattice. r²SCAN found the structures, with the middle of a smooth cutoff at 330 eV in the searches and then at 540 eV. HSE06, DD-PBE0 and HISS are single points at those structures, at 510 eV. DD-PBE0 has 1/ε∞ = 0.284 of exact exchange, by the film's calculated ε∞, and HISS is a double range-separated hybrid. An even number of electrons was relaxed without spin, and then tested for a lower magnetic state in r²SCAN, but not in the hybrids. \"HSE06, relaxed\" is no single point, but has each structure converged again in HSE06. At each charge DFT relaxed starting structures about the site. Where a first round of those gave a form of the wanted sort, with an even number of electrons, a learned potential proposed more. The lowest form of that sort was taken, which needn't be the lowest in the cell. Where hops were searched, it then settled, step by step, into any lower minimum that it reaches with its charge kept, either over less than 0.2 eV or, if that minimum is no hop away, by a way no higher than its lowest hop. The film wasn't annealed about it. Only the ion F⁻ was searched, between the film's atoms or in the place of an O that it pushes out. The first starts lay within about 3.5 Å of the chosen O, and were followed wherever they relaxed to. A formation energy has the Fermi level at the same method's conduction edge, counts F from ½F₂ at rest, and has Kumagai and Oba's correction for a charge's images. The edges are from a 2×2×2 mesh through Γ. Electrons that spread over more than a quarter of the atoms are the band's, and give no value. Atoms' charges and spins, lengths and harmonic wavenumbers are r²SCAN's, the last with all but the defect's own atoms held. A free energy adds the ideal gases, those atoms' modes and an O₂'s spin states, less the chosen O's three modes for each O of the film that those atoms include or replace, and no other change in the film's vibrations or edges. To see whether the glass itself had relaxed, each of r²SCAN's forms was undone and relaxed, which can miss a gain. A form one hop away wasn't, and may include one. It's the end of a hop that was recorded, and others may end lower. In, Ga and Zn count as bonded to O, F or N within 2.65, 2.35 and 2.5 Å, and to Cl within 0.35 more. Two anions are bonded within 2.1 Å, or 2.3 with Cl. A metal's count of O leaves out an added O₂. Its bond to O is broken or made if it passes that length by 0.15 Å on both sides. Coordinates are in Å from the middle of the defect's anions, or from the O that has most of a lone hole, as are a form's distances to the chosen site and to other forms. The film's change leaves out any atom that is added or taken out, with its bonds.", "film's_making": "The film is modelled by 8 cubic, periodic and stoichiometric cells of 180 atoms, with no surface and no hydrogen of their own. A learned potential cooled each from a melt, at 10 K/ps from 1,900 to 700 K, at no pressure. r²SCAN relaxed the cells to zero pressure, though a cube keeps a shear stress of about 1 GPa, and aged them: it put a vacancy (neutral, and +2) or a proton at each O, or a hydride beside each metal atom, relaxed, undid that and relaxed again, and kept any form that was over 0.04 eV lower with no O–O or metal–metal bond. A wider search can still find lower ones. A sputtered or ALD film isn't made so, and its structure may differ.", "known_errors": "At 30 sites of ten such defects in three compositions, r²SCAN's search was repeated with up to twice the starts and other random shakes. Of their 55 forms, 51 kept their energy within 0.05 eV. The other four differed by 0.3 to 0.5 eV (20 to 35% of r²SCAN's mean gap), two each way, so a search can miss a lower form. In cells four times as large, relaxed again in r²SCAN at the lower cutoff and with no new search, 55 formation energies moved by 0.13 eV, and 39 levels by 0.12 (root mean squares; both about 9% of that gap). Those of charged added O, of two holes and of two trapped electrons moved by up to 0.5. At the same structures, 16 r²SCAN levels differed in VASP by 0.04 eV, and 47 formation energies by 0.08 (root mean squares; 3 and 6% of that gap).", "lab_check": "No energy or level of this defect in an amorphous film was compared with a measurement, so those and their trends with composition are unchecked. In crystals, the enthalpies of making ZnF₂ and GaF₃ from their metals' oxides and F₂, with O₂ given off, were compared with measured ones, at 298 K and with r²SCAN's harmonic modes. HSE06's were 2.5% off (0.05 eV for each F; a root mean square), within our bar of 0.2 eV, r²SCAN's and DD-PBE0's 3%, and HISS's 6%. HSE06's gap of amorphous InGaZnO₄ is 21% under measured ones, and DD-PBE0's and HISS's are 8 to 9% over.", "cell": {"atoms": "In24 Ga48 O108", "side_Å": 13.04, "film's_density_g/cm³": 5.82}, "site": "cell 5, site 87, an O that was chosen at random, apart from its cell's others", "cell's_gap_eV": {"r²SCAN": 1.83, "HSE06": 2.89, "DD-PBE0": 3.92, "HISS": 3.87, "HSE06, relaxed": 2.94}, "calculated_static_permittivity_in_the_correction": 12.8, "charges": [{"charge": "−1", "starting_structures": "45", "it_is": "a fluoride ion", "its_anions": [{"atom": "F", "its_metals_(and_how_many_O_each_has)": "Ga at 1.87 Å (5 O)", "Bader_charge_e": -0.8}], "from_the_chosen_site_Å": 4.47, "film's_change": {"furthest_move": "Ga by 0.36 Å"}, "atoms_within_3.5_Å_xyz": "F 0.00 0.00 0.00; Ga 0.11 -1.08 1.52; Ga 1.90 -0.75 -1.34; O 1.65 -1.91 0.56; O 0.45 -1.76 -1.96; O -0.97 0.22 2.49; O -2.10 1.76 -0.23; O 1.69 0.13 2.18; O 1.21 0.64 -2.44; O 1.32 2.56 0.02; O -1.49 -2.27 1.18; Ga -0.29 -0.34 -2.93; Ga -2.14 1.42 1.65; O 3.11 0.25 -0.34; O -2.02 -0.39 -2.38; Ga -3.04 0.33 -0.92; In -0.60 3.02 -0.89; In 1.10 2.31 2.11; Ga 3.11 -0.73 1.25", "its_own_atoms'_wavenumbers_cm⁻¹": [456, 248, 185], "formation_energy_eV": {"r²SCAN": -3.24, "HSE06": -3.13, "DD-PBE0": -3.6, "HISS": -3.69, "HSE06, relaxed": -3.17}, "of_which_the_images'_correction_in_r²SCAN_eV": 0.11, "to_add_for_a_free_energy_eV": {"against": "1 bar of F₂", "100 °C": 0.33, "250 °C": 0.45}}], "note_on_the_runs": "A run of rough relaxations has up to four, with the time of all and the steps of the longest.", "run_times": ["rough r²SCAN relaxations of a search, in our DFT code, 14 runs (180 to 181 atoms): 89 to 2,495 s each on 4 vCPUs (AMD EPYC, Intel Xeon).", "relaxations with a learned potential, and not DFT (181 atoms): 8 s on one shared H100.", "r²SCAN relaxation and single point, in our DFT code, 2 runs (180 to 181 atoms): 277 to 809 s each on 8 vCPUs (Intel Xeon).", "single points in HSE06, DD-PBE0, HISS, with the search for lower states, in our DFT code, 2 runs (180 to 181 atoms): 52 s each on one H100.", "HSE06 relaxation and single point, in our DFT code, 2 runs (180 to 181 atoms): 23 to 27 s each on one H100.", "r²SCAN force constants by finite differences, in our DFT code, 2 runs (180 to 181 atoms): 272 to 668 s each on 8 vCPUs (AMD EPYC, Intel Xeon).", "the molecule F₂ in each method, with its modes, in our DFT code (2 atoms): 392 s on 8 vCPUs (Intel Xeon).", "single points in r²SCAN, HSE06, DD-PBE0, HISS, with the search for lower states, in our DFT code (180 atoms): 138 s on one H100.", "single points in HSE06, with the search for lower states, in our DFT code (180 atoms): 41 s on one H100."]}